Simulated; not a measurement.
{"material": "amorphous Nb₀.₇Pr₀.₃O₁.₆N₀.₄ on GaN", "family": "amorphous insulators on GaN and silicon carbide", "design": {"channel": "GaN", "host": "Nb", "guest": "Pr", "share": 0.3, "nitrogen": 0.2}, "what": "one cell of amorphous Nb₀.₇Pr₀.₃O₁.₆N₀.₄", "formula": "Nb23Pr10N13O53", "method": "Quenched from the melt with the learned potential PET-MAD, which also gave the vibrations, and relaxed with its cell in r²SCAN (our DFT code). The gap with vibrations is from one snapshot, so its difference from the gap at rest is noisy. A gap is at Γ. It passes over one filled level for every 20 anions, and up to as many empty ones that are spread over fewer than ten atoms. The optical permittivity is from r²SCAN in VASP.", "check_against_measurements": {"summary": "Barriers for holes were compared with 18 photoemission values from three groups, mostly of simple oxides on GaN. A change of insulator within one group's values was 0.63 eV off, against 1.03 eV for predicting no change, but among the metal oxides alone it was hardly better than predicting no change. Barriers for electrons failed the same check (1.6 eV off, no better than no change), and oxynitrides, the interface's own dipole and the other properties are unchecked.", "properties": {"barrier for holes": {"bar": "missed, with an error in a change of 0.63 eV, where 0.5 was allowed and predicting no change gives 1.03", "least_change_taken_as_resolved": "0.65 eV"}}, "failed": {"barrier for electrons": "an error in a change of 1.63 eV, against a bar of 0.50 and 1.60 for predicting no change"}}, "known_limit": "Against 12 measured cases on GaN and SiC, ten of this method's conduction edges were within about 0.8 eV, as often high as low. MgO's was about 3 eV too low, and that of an oxide of Al and Ti 1.5 eV too high. So a change in the barrier for electrons between insulators was no better than predicting none. Where our DFT code holds a lanthanide's 4f shell in the core, it uses pslibrary's PAW files with an added f projector. That projector was set by agreement with VASP, so a repeat in VASP isn't wholly independent.", "caveats": ["The learned potential treated Pr as La. DFT has Pr with its 4f shell in the core, so the edges leave out any 4f levels.", "By our own rule, a cell is partly crystallised if its cations' strongest Bragg peak is over half a perfect crystal's. Glassy ones have 0.15 to 0.4 of it, and some lie between.", "The hybrid's gaps of these glasses can miss those of real films by about 2 eV either way. Silica's is 9.9 eV against a measured 8.9 (Afanas'ev and Stesmans, 2000), and MgO's barriers on GaN are 2.3 eV for holes and 0.1 for electrons, against a measured 1.2 and 2.8 (Supardan and colleagues, 2019)."], "quench_ps": 13.8, "partly_crystallised": false, "gap_ev": {"r2scan": 2.898, "hse06": 3.744, "dielectric_dependent_pbe0": 4.32, "dielectric_dependent_pbe0_with_vibrations": 4.374}, "cations": {"Nb": {"anions_around": 5.174, "median_bond_angstrom": 1.957}, "Pr": {"anions_around": 7.0, "median_bond_angstrom": 2.509}}, "largest_force_left_ev_angstrom": 0.03, "structure_from_learned_potential": {"lattice_angstrom": [[11.803, 0.0, 0.0], [0.0, 11.803, 0.0], [0.0, 0.0, 11.803]], "sites_fractional": [["O", 0.9898, 0.3411, 0.8149], ["Pr", 0.4418, 0.8402, 0.5968], ["N", 0.9724, 0.5483, 0.4052], ["O", 0.4206, 0.1102, 0.705], ["Nb", 0.5949, 0.5182, 0.1994], ["Pr", 0.3429, 0.9911, 0.0969], ["N", 0.238, 0.7878, 0.4852], ["Nb", 0.9359, 0.8611, 0.8539], ["O", 0.071, 0.8296, 0.792], ["O", 0.1764, 0.0835, 0.6975], ["Nb", 0.5315, 0.9862, 0.3684], ["O", 0.9112, 0.7468, 0.9547], ["O", 0.8185, 0.3141, 0.2801], ["O", 0.2775, 0.3392, 0.7702], ["N", 0.2626, 0.1283, 0.9065], ["Nb", 0.4559, 0.393, 0.3983], ["Nb", 0.63, 0.1595, 0.9968], ["Nb", 0.2899, 0.4606, 0.6575], ["N", 0.6371, 0.8005, 0.9723], ["Nb", 0.1686, 0.2583, 0.1408], ["O", 0.7037, 0.0398, 0.9136], ["O", 0.7314, 0.1184, 0.6357], ["O", 0.702, 0.2907, 0.9425], ["Nb", 0.6834, 0.2259, 0.2489], ["N", 0.7182, 0.6003, 0.586], ["O", 0.8988, 0.0014, 0.7522], ["O", 0.5935, 0.3626, 0.2794], ["O", 0.6595, 0.13, 0.3651], ["O", 0.7915, 0.9084, 0.5274], ["O", 0.4203, 0.0624, 0.2719], ["O", 0.1782, 0.2299, 0.4535], ["N", 0.0502, 0.336, 0.227], ["Nb", 0.9796, 0.4155, 0.6776], ["N", 0.4324, 0.2338, 0.425], ["N", 0.2163, 0.1213, 0.198], ["N", 0.9489, 0.5765, 0.7005], ["O", 0.2697, 0.3306, 0.0286], ["O", 0.4901, 0.1802, 0.9245], ["O", 0.9054, 0.7086, 0.2148], ["Pr", 0.1395, 0.4215, 0.3921], ["Nb", 0.6253, 0.4149, 0.8678], ["Nb", 0.3478, 0.2765, 0.9027], ["Nb", 0.7637, 0.9723, 0.6647], ["O", 0.1245, 0.4246, 0.6018], ["O", 0.2571, 0.0352, 0.4444], ["N", 0.6404, 0.899, 0.2872], ["Pr", 0.5663, 0.2082, 0.5942], ["O", 0.2212, 0.8633, 0.2582], ["Nb", 0.5831, 0.9217, 0.8953], ["Pr", 0.0355, 0.1561, 0.8329], ["O", 0.7812, 0.9066, 0.1207], ["O", 0.4434, 0.4806, 0.6816], ["O", 0.0438, 0.9968, 0.4875], ["O", 0.0212, 0.7956, 0.407], ["O", 0.3215, 0.4509, 0.4927], ["O", 0.6036, 0.6812, 0.1678], ["O", 0.4162, 0.9357, 0.8904], ["Pr", 0.3531, 0.7039, 0.3139], ["Nb", 0.3035, 0.1663, 0.3464], ["O", 0.9629, 0.9905, 0.9621], ["O", 0.8238, 0.7973, 0.7455], ["O", 0.5512, 0.9918, 0.0577], ["Nb", 0.593, 0.8426, 0.1375], ["O", 0.2429, 0.601, 0.6983], ["O", 0.6267, 0.3458, 0.7323], ["O", 0.0252, 0.217, 0.0459], ["O", 0.4371, 0.8648, 0.3968], ["Nb", 0.0223, 0.6612, 0.3128], ["Pr", 0.8423, 0.8834, 0.339], ["O", 0.5666, 0.1992, 0.1401], ["O", 0.6273, 0.4788, 0.0546], ["O", 0.5293, 0.6965, 0.7019], ["O", 0.2774, 0.3186, 0.2723], ["O", 0.7357, 0.5402, 0.2592], ["Pr", 0.11, 0.724, 0.6344], ["N", 0.7208, 0.5505, 0.8444], ["Nb", 0.5519, 0.5817, 0.5993], ["O", 0.6205, 0.9198, 0.7337], ["Pr", 0.7946, 0.627, 0.0521], ["O", 0.5473, 0.0062, 0.5236], ["O", 0.4472, 0.5225, 0.2775], ["O", 0.4353, 0.8269, 0.157], ["O", 0.4672, 0.3971, 0.9025], ["O", 0.0086, 0.2049, 0.6267], ["Nb", 0.1136, 0.1206, 0.5546], ["Nb", 0.8743, 0.0261, 0.0971], ["Pr", 0.7831, 0.465, 0.4388], ["Nb", 0.9177, 0.3114, 0.14], ["O", 0.9498, 0.0139, 0.2299], ["Nb", 0.1686, 0.8972, 0.4016], ["O", 0.1707, 0.6024, 0.2859], ["O", 0.8869, 0.443, 0.0718], ["N", 0.5682, 0.4203, 0.5004], ["O", 0.8622, 0.372, 0.5879], ["O", 0.2876, 0.8902, 0.7055], ["Nb", 0.3193, 0.0263, 0.7829], ["O", 0.4775, 0.6589, 0.4862], ["Nb", 0.796, 0.631, 0.724], ["N", 0.787, 0.1665, 0.1175]]}, "structure_after_r2scan": {"lattice_angstrom": [[11.423, -0.416, -0.226], [-0.416, 11.926, 0.006], [-0.226, 0.006, 11.818]], "sites_fractional": [["O", 0.976, 0.3289, 0.8031], ["Pr", 0.4476, 0.8344, 0.5918], ["N", 0.9718, 0.5407, 0.3993], ["O", 0.431, 0.1094, 0.6995], ["Nb", 0.5742, 0.5311, 0.1958], ["Pr", 0.3744, 0.0377, 0.0769], ["N", 0.2416, 0.7772, 0.5058], ["Nb", 0.9501, 0.8648, 0.8624], ["O", 0.0945, 0.8412, 0.8185], ["O", 0.1755, 0.0704, 0.685], ["Nb", 0.5368, 0.9879, 0.3702], ["O", 0.9141, 0.7499, 0.9578], ["O", 0.8096, 0.3388, 0.2655], ["O", 0.2667, 0.3264, 0.7657], ["N", 0.2617, 0.1201, 0.8968], ["Nb", 0.4461, 0.3904, 0.3995], ["Nb", 0.644, 0.1647, 0.9992], ["Nb", 0.2883, 0.4511, 0.659], ["N", 0.6266, 0.8013, 0.9819], ["Nb", 0.1677, 0.2551, 0.143], ["O", 0.7093, 0.0589, 0.9042], ["O", 0.7462, 0.117, 0.6369], ["O", 0.7093, 0.3108, 0.9635], ["Nb", 0.6702, 0.238, 0.2504], ["N", 0.7221, 0.6046, 0.5828], ["O", 0.9115, 0.9965, 0.7519], ["O", 0.586, 0.3733, 0.2763], ["O", 0.6534, 0.151, 0.3757], ["O", 0.7888, 0.9094, 0.5207], ["O", 0.4214, 0.0652, 0.2795], ["O", 0.1644, 0.2175, 0.4409], ["N", 0.0447, 0.3252, 0.2261], ["Nb", 0.9683, 0.4048, 0.6688], ["N", 0.4277, 0.2319, 0.4296], ["N", 0.2164, 0.1174, 0.1881], ["N", 0.9564, 0.5661, 0.6992], ["O", 0.2645, 0.3237, 0.0244], ["O", 0.4876, 0.1833, 0.9365], ["O", 0.9182, 0.7135, 0.2194], ["Pr", 0.1306, 0.4162, 0.3908], ["Nb", 0.6291, 0.4165, 0.8681], ["Nb", 0.3449, 0.2748, 0.9009], ["Nb", 0.7694, 0.972, 0.6575], ["O", 0.116, 0.4108, 0.5968], ["O", 0.2535, 0.0296, 0.4477], ["N", 0.6454, 0.9091, 0.2866], ["Pr", 0.5824, 0.2106, 0.587], ["O", 0.1847, 0.8219, 0.2773], ["Nb", 0.59, 0.9223, 0.8961], ["Pr", 0.0416, 0.1519, 0.8255], ["O", 0.7937, 0.9142, 0.1254], ["O", 0.449, 0.475, 0.6835], ["O", 0.029, 0.9847, 0.4713], ["O", 0.0136, 0.7788, 0.4339], ["O", 0.3176, 0.4445, 0.4948], ["O", 0.5433, 0.6891, 0.1865], ["O", 0.4243, 0.9452, 0.8888], ["Pr", 0.3561, 0.7027, 0.3007], ["Nb", 0.2971, 0.1564, 0.3461], ["O", 0.9694, 0.9965, 0.9663], ["O", 0.8474, 0.7898, 0.739], ["O", 0.5762, 0.9992, 0.0553], ["Nb", 0.5812, 0.8478, 0.1391], ["O", 0.2471, 0.586, 0.7067], ["O", 0.6315, 0.3342, 0.7421], ["O", 0.0116, 0.2143, 0.042], ["O", 0.4294, 0.8674, 0.3931], ["Nb", 0.0335, 0.6611, 0.3216], ["Pr", 0.861, 0.8873, 0.3379], ["O", 0.5542, 0.1936, 0.1387], ["O", 0.6157, 0.5036, 0.0509], ["O", 0.5292, 0.6921, 0.6978], ["O", 0.2748, 0.3136, 0.2739], ["O", 0.7202, 0.5717, 0.2563], ["Pr", 0.1266, 0.7249, 0.6647], ["N", 0.7287, 0.5512, 0.8436], ["Nb", 0.5513, 0.5847, 0.5924], ["O", 0.6319, 0.909, 0.738], ["Pr", 0.8077, 0.6196, 0.0595], ["O", 0.5595, 0.0027, 0.527], ["O", 0.4277, 0.5129, 0.2777], ["O", 0.4201, 0.858, 0.1459], ["O", 0.4637, 0.3971, 0.8985], ["O", 0.0002, 0.1903, 0.618], ["Nb", 0.1013, 0.1109, 0.5448], ["Nb", 0.887, 0.0399, 0.102], ["Pr", 0.7741, 0.4762, 0.4304], ["Nb", 0.9119, 0.3183, 0.1315], ["O", 0.9657, 0.032, 0.2358], ["Nb", 0.168, 0.879, 0.4191], ["O", 0.1759, 0.5898, 0.2924], ["O", 0.9053, 0.4573, 0.0693], ["N", 0.5673, 0.4233, 0.5014], ["O", 0.8434, 0.3613, 0.573], ["O", 0.2955, 0.8807, 0.706], ["Nb", 0.3208, 0.0244, 0.772], ["O", 0.4789, 0.6608, 0.4757], ["Nb", 0.8095, 0.6288, 0.7218], ["N", 0.7806, 0.1685, 0.1262]]}, "run_times": ["r²SCAN and HSE06 on the channel's crystal in our DFT code (4 atoms): 11 s on 16 vCPUs (Intel Xeon).", "melt, quench and vibrations of the glass with PET-MAD, 6 runs (99 atoms): 1,165 to 1,308 s each on 4 vCPUs (Intel Xeon).", "r²SCAN relaxation of the glass in our DFT code, 6 runs (99 atoms): 450 to 1,407 s each on 16 vCPUs (Intel Xeon).", "levels of the glass in our DFT code, once with HSE06 and twice with dielectric-dependent PBE0, 6 runs (99 atoms): 396 to 777 s each on 16 vCPUs (Intel Xeon).", "melt and quench of the insulator on the channel with PET-MAD, 10 runs (284 atoms): 642 to 2,291 s each on 16 vCPUs (AMD EPYC, Intel Xeon).", "r²SCAN relaxation of the stack in our DFT code, 10 runs (374 atoms): 693 to 1,370 s each on 16 vCPUs (Intel Xeon)."]}